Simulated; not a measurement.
{"formula": "SrSnSeS", "space_group": "Pmm2", "property": "band gap", "method": {"name": "HSE06, without phonons or spin–orbit coupling, but for the values that name the coupling", "program": "dft"}, "notes": ["The change that spin–orbit coupling makes to the gap is from HSE06 made self-consistent with it.", "In our tests on 16 gaps under 4 eV, HSE06 with the coupling was 0.2 eV narrower than measured on average, and it can be 1 eV narrower in an ionic crystal.", "Coordinates of k are in the reciprocal axes of the conventional cell."], "structure": {"cell": {"a": 4.229, "b": 5.996, "c": 4.424}, "sites": [["Sr", "1a", 0, 0, 0], ["Sn", "1d", 0.5, 0.5, 0.464], ["Se", "1c", 0.5, 0, 0.4959], ["S", "1b", 0, 0.5, 0.0785]], "relaxed_in": "r²SCAN+rVV10", "starting_structure": "a calculated one from the Alexandria database"}, "values": {"band_gap_eV": 0.59, "gap_type": "direct", "valence_top_at": "zone-boundary point k = (0, 0.5, 0.5)", "conduction_bottom_at": "zone-boundary point k = (0, 0.5, 0.5)", "least_direct_gap_eV": 0.59, "band_gap_with_spin_orbit_eV": 0.47, "least_direct_gap_with_spin_orbit_eV": 0.47}, "ground_state": {"method": "r²SCAN+rVV10", "program": "dft", "energy_above_hull_meV_per_atom": 61, "band_gap_eV": 0.42, "band_gap_with_spin_orbit_eV": 0.3, "magnetic_order": "none"}, "notes_on_the_results": {"on_the_method": {"known_error": "In our tests on 27 semiconductors to which it gave under 1 eV, HSE06 missed the measured gap by 0.2 eV on average."}}, "run_times": {"this_property": ["HSE06 single point with band energies, 2 runs (4 atoms): 8 s (32 k-points, bands at 2 k-points) and 26 s (180 k-points, bands at 6 k-points) on 16 vCPUs (AMD EPYC).", "HSE06+SOC single point with band energies (4 atoms, 32 k-points, bands at 2 k-points): 33 s on 16 vCPUs (AMD EPYC).", "Together these used 18 vCPU-minutes."]}}